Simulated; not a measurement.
{"formula": "KLi2CeI6", "space_group": "R3", "property": "band gap", "method": {"name": "HSE06, without phonons or spin–orbit coupling", "program": "dft", "known_error": "We have no test on such magnets, and in our tests on 44 magnetic insulators of 3d metals HSE06 missed the measured gap by 0.7 eV on average."}, "notes": ["The least direct gap is taken within one spin.", "Spin–orbit coupling, which is left out, may narrow this gap.", "In our tests on 207 iodides, it took 0.2 eV off the gap in the median, and up to 0.5.", "Coordinates of k are in the reciprocal axes of the conventional cell.", "The remaining notes are on the crystal's structure and ground state.", "r²SCAN+U can choose the wrong magnetic order, or give one to a crystal that really has none."], "caution": "The crystal's structure or ground state is in some doubt; see the notes after the results.", "structure": {"cell": {"a": 7.947, "c": 21.594}, "sites": [["K", "3a", 0, 0, 0], ["Li", "3a", 0, 0, 0.1997], ["Li", "3a", 0, 0, 0.7056], ["Ce", "3a", 0, 0, 0.5143], ["I", "9b", 0.0019, 0.354, 0.4461], ["I", "9b", 0.0685, 0.7311, 0.2759]], "relaxed_in": "r²SCAN+U (U = 1 eV on Ce)", "starting_structure": "a calculated one from the Alexandria database"}, "values": {"band_gap_eV": 4.16, "gap_type": "between opposite spins", "valence_top_at": "Γ", "conduction_bottom_at": "zone-boundary point k = (0.5, 0, 0.5)", "least_direct_gap_eV": 4.17, "least_direct_gap_at": "Γ", "band_gap_with_spin_orbit_eV": null, "sizes_of_the_largest_moments_within_atomic_spheres_μB": {"Ce": 1.01}}, "ground_state": {"method": "r²SCAN+U", "program": "dft", "energy_above_hull_meV_per_atom": 41, "band_gap_eV": 2.11, "band_gap_with_spin_orbit_eV": 2.03, "magnetic_order": "ferromagnetic", "kind_of_order_is_decided_in_this_method": false}, "notes_on_the_results": {"notes": ["The valence top is in the minority spin, and the conduction bottom in the other.", "HSE06 with spin–orbit coupling isn't set up here for magnets. The change that the coupling makes in r²SCAN+U would leave a gap of 4.08 eV, but what it does to this partly filled shell there needn't hold in HSE06.", "The remaining notes are on the crystal's structure and ground state.", "The competing phase LiI in space group P6_3mc has its ions in tetrahedra, and isn't the usual form, which is rock salt.", "The magnetic order is undecided, since the lowest states are too close to rank with confidence. The spins lie 7.9 Å or more apart and hardly couple, so they would be paramagnetic at all but the lowest temperatures."]}, "run_times": {"this_property": ["HSE06 single point with band energies (10 atoms, 25 k-points, bands at 6 k-points, spin-polarised): 7.0 min on 16 vCPUs (Intel Xeon)."]}}